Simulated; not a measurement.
{"formula": "Ca5Al2", "space_group": "Ibam", "property": "relaxed structure and formation energy", "method": {"name": "r²SCAN", "program": "dft", "known_error": "On alloys and other crystals with few anions or none in our tests, it missed measured formation enthalpies by 0.05 eV per atom and volumes by 1.5% on average. Its competing phases and elements may have used any of our builds. Put on one zero, their energies agreed within 0.13 meV per atom in nine of ten, but about one magnetic run in fifty ended in another state."}, "notes": ["A learned potential took the relaxation's first steps, and DFT finished it. No distortion of lower symmetry was looked for, except any that an order of spins or orbitals brings, so the crystal may be unstable against one.", "The hull is built from a list of measured and predicted phases of these elements, in the same method. Most of those were relaxed by a learned potential and then loosely by DFT, which in a few left the potential's cell as it was.", "The states at the Fermi level are averaged over about 0.1 eV.", "A label such as Ca1 counts that element's sites, in the structure's order.", "The formation energy is relative to fcc Ca and fcc Al.", "Our list of phases has no other structure of this formula, so none was compared."], "structure": {"cell": {"a": 7.873, "b": 15.948, "c": 7.136}, "sites": [["Ca", "4a", 0, 0, 0.25], ["Ca", "8g", 0, 0.2328, 0.25], ["Ca", "8j", 0.149, 0.4176, 0], ["Al", "8j", 0.2462, 0.6227, 0]], "relaxed_in": "r²SCAN", "before_relaxation": {"source": "a calculated one from the Alexandria database", "space_group": "Ibam", "cell": {"a": 7.879, "b": 15.915, "c": 7.111}, "sites": [["Ca", "4a", 0, 0, 0.25], ["Ca", "8g", 0, 0.2324, 0.25], ["Ca", "8j", 0.1491, 0.4173, 0], ["Al", "8j", 0.2454, 0.6229, 0]]}}, "values": {"formation_energy_eV_per_atom": -0.167, "energy_above_hull_meV_per_atom": 24, "cohesive_energy_eV_per_atom": 2.68, "band_gap_eV": 0.0, "states_at_fermi_level_per_eV_per_atom": 0.34, "unenhanced_sommerfeld_coefficient_mJ_per_K2_per_mol_of_atoms": 0.8, "density_g_per_cm3": 1.89, "volume_Å3_per_atom": 32.0, "magnetic_order": "none", "dimensions_of_bonding": 3, "is_polar": false, "nearest_neighbours_Å": {"Ca–Al": 3.18}, "neighbours": {"Ca1": "4 Al at 3.32 Å and 8 Ca (4 at 3.54, 2 at 3.57 and 2 at 3.71 Å) [distorted cuboctahedron]", "Ca2": "4 Al (2 at 3.20 and 2 at 3.50 Å) and 9 Ca at 3.57 to 4.07 Å", "Ca3": "4 Al (1 at 3.18, 1 at 3.36 and 2 at 3.71 Å) and 7 Ca at 3.52 to 4.07 Å", "Al": "10 Ca at 3.18 to 3.71 Å"}, "lowest_mixture_of_other_formulas": [{"formula": "Ca8Al3", "space_group": "P-1", "share_of_atoms": 0.954, "formation_energy_eV_per_atom": -0.185, "structure_is_from": "the Materials Project"}, {"formula": "Ca4Al5", "space_group": "P6_3/mmc", "share_of_atoms": 0.046, "formation_energy_eV_per_atom": -0.315, "structure_is_by_analogy": true}], "energy_above_that_mixture_meV_per_atom": 24}, "notes_on_the_results": {"notes": ["The relaxed crystal is itself among the listed phases, one from Alexandria.", "No moments survive from a start with parallel spins."]}, "run_times": {"relaxation_and_ground_state": ["The learned potential PET-MAD, first guess at the structure, which DFT may not use (14 atoms): 10 s on 4 vCPUs (Intel Xeon).", "r²SCAN single point, 4 runs (14 atoms): from 7 s (75 k-points, light settings) to 30 s (24 k-points, spin-polarised) on 4 vCPUs, summing to 84 s.", "r²SCAN relaxation (14 atoms, 96 k-points, 4 steps): 20 s on 4 vCPUs (Intel Xeon 6975P-C).", "r²SCAN single point with band energies (14 atoms, 96 k-points, bands at 115 k-points): 53 s on 4 vCPUs (AMD EPYC).", "Together these used 11 vCPU-minutes."]}}